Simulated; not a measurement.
{"formula": "Ca3Au", "space_group": "P2_1/m", "property": "plasma frequency and Fermi velocity", "method": {"name": "r²SCAN", "program": "The DFT code and BoltzTraP2 26.3.1", "known_error": "In our tests on 28 metals, its plasma frequencies missed the measured ones by 13% in the median and were mostly too high, most of all in the magnets Fe and FeSn, at 1.7 and 2.6 times the measured."}, "notes": ["BoltzTraP2 interpolated the bands from 4344 irreducible k-points. The sums over the Fermi surface are at 300 K, without spin–orbit coupling. The plasma frequency is Drude's, unscreened. All electrons are taken to have one mean free path λ, which isn't calculated. Correlations that make electrons heavier are left out."], "structure": {"cell": {"a": 7.807, "b": 4.096, "c": 8.571, "beta": 99.31}, "sites": [["Ca", "2e", 0.0883, 0.25, 0.315], ["Ca", "2e", 0.2921, 0.25, 0.9672], ["Ca", "2e", 0.6139, 0.25, 0.38], ["Au", "2e", 0.6419, 0.25, 0.7631]], "relaxed_in": "r²SCAN", "starting_structure": "a calculated one from the Alexandria database"}, "values": {"plasma_frequency_eV": 3.1, "rms_fermi_velocity_1e5_m_per_s": 3.78, "resistivity_times_mean_free_path_1e-16_ohm_m2": 21.2, "lowest_plasma_frequency_eV": 2.82, "highest_plasma_frequency_eV": 3.33, "resistivity_times_mean_free_path_along_best_axis_1e-16_ohm_m2": 19.7, "resistivity_times_mean_free_path_along_worst_axis_1e-16_ohm_m2": 24.8}, "ground_state": {"method": "r²SCAN", "program": "dft", "energy_above_hull_meV_per_atom": 38, "magnetic_order": "none"}, "notes_on_the_results": {"notes": ["The plasma frequency is 3.33 eV at 15° from a, 3.12 along b and 2.82 at 15° from the normal to the ab plane, with a root mean square of 3.10. On their own k-mesh, these sums have 0.87 states per eV and atom at the Fermi level.", "The resistivity times λ is 19.7 × 10⁻¹⁶ Ω m² along b, 19.8 at 18° from a and 24.8 at 18° from the normal to the ab plane, with a harmonic mean of 21.2.", "The remaining notes are on the crystal's structure and ground state.", "Another structure of this formula, a measured one (COD 1510066) in space group Pnma, lies 36 meV per atom below the crystal."]}, "run_times": {"this_property": ["r²SCAN single point with band energies, 11 runs (8 atoms, 168 k-points): from 8 s (bands at 320 k-points) to 39 s (bands at 1,448 k-points) on 16 vCPUs, summing to 3.2 min.", "BoltzTraP2, band interpolation and Boltzmann transport, 4 runs (8 atoms, 8 bands): from 2 s (88 irreducible k-points) to 9 s (1,564 irreducible k-points) on 4 vCPUs (AMD EPYC), summing to 16 s.", "BoltzTraP2, band interpolation and Boltzmann transport (8 atoms, 8 bands, 4,344 irreducible k-points): 36 s on 32 vCPUs (AMD EPYC).", "Together these used 71 vCPU-minutes."]}}